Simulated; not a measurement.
{"formula": "NiAmAtO6", "space_group": "P312", "property": "orbital make-up of the electronic states", "method": {"name": "r²SCAN+U (U = 2.4 eV on Ni), with Löwdin's projections of the states", "program": "our DFT code", "known_error": "In our tests on eleven compounds of Cr to Ni, VASP's U, which acts on other orbitals than our DFT code's, gave the d states 1 to 9 points more of the valence edge, in one made the lowest empty state another band's, and moved the d states' centre up by up to 0.4 eV and the anion's p down by up to 0.6 in the five where those were compared, while another choice of orbitals often changes a share by 10 to 60% of itself."}, "notes": ["Our DFT code projects the states on free atoms' orbitals, made orthogonal by Löwdin's method, and our own script averages over energy, so counts and shares are approximate.", "A shell's centre is the mean energy of the middle 80% of its filled states, over all its element's atoms, and its marks are the means around their 10% and 90% points. Its count includes its share of the bonds, so a formally empty shell has one too.", "What a shell has below the lowest energy that is counted, as in the 2s bands of N, O and F, is left out, so its count can be short.", "Energies are from the Fermi level, and states are counted down to −12 eV. A shell may have gaps between its marks, so its centre is a mean and needn't be a level. Weight in a distant band can pull a mark far out, and the centre too.", "The U lowers the filled states of the shell that it acts on and raises the empty ones, so these figures depend on its size.", "In reality the 5f states of Am are much changed by spin–orbit coupling and by correlation, which are left out, so their figures are only a rough guide.", "Densities of states are of both spins, and are converged to about 5%, except beside narrow peaks and in dips. Those at the Fermi level are averaged over about 0.1 eV, so beside a steep edge they take in its tail.", "The rest of the states lies in shells that aren't named, such as most elements' outer s, or in no orbital, as between the atoms. Most metals' empty p shells aren't projected on, so their neighbours' counts and shares take in part of that weight.", "The d shell of Am is wide enough to take in part of the neighbours' states, so its weight in the filled states and at the Fermi level can be too high.", "These states are calculated without spin–orbit coupling, which would split At 6p.", "The remaining notes are on the crystal's structure and ground state.", "Nearly all the compounds of Am and At from which the hull is built are copies of like elements' compounds, so a missing competing phase is likelier than usual.", "Spin–orbit coupling, left out unless a result names it, is strong in At. In our r²SCAN tests it raised four astatides' formation energies by 0.2 eV per At atom, lowered KAtF₄'s by as much, and narrowed the astatides' gaps by up to 0.9 eV.", "A partly filled 5f shell has several states in r²SCAN, and a calculation can end in one that is up to 0.1 eV per atom above the lowest, with another gap and another ranking of the magnetic orders. In our tests against measurement, r²SCAN bound trivalent americium too weakly, by about 0.8 eV for each Am atom, and tetravalent by 0.4. So it can make americium divalent where it really isn't.", "The ground state's moments on americium are the spins alone, without the orbital moments that spin–orbit coupling brings. In trivalent americium, the usual kind, the orbital moment cancels the spin, so americium may really have no moment.", "r²SCAN puts the filled 5f levels of americium too high and the empty ones too low, which can close a gap, and then makes its magnetic order unreliable.", "The ground state's two gaps alone don't show whether spin–orbit coupling has inverted the bands.", "r²SCAN+U can choose the wrong magnetic order, or give one to a crystal that really has none."], "caution": "The crystal's structure or ground state is in some doubt; see the notes after the results.", "structure": {"cell": {"a": 5.299, "c": 4.825}, "sites": [["Ni", "1a", 0, 0, 0], ["Am", "1d", "1/3", "2/3", 0.5], ["At", "1e", "2/3", "1/3", 0], ["O", "6l", 0.3226, -0.0023, 0.7621]], "relaxed_in": "r²SCAN+U (U = 2.4 eV on Ni)", "starting_structure": "a guess, made by putting other elements into another crystal's structure, with its cell estimated from like compounds, by learned potentials and a fit to DFT's volumes"}, "values": {"filled_shells": {"Ni 3d": {"electrons_per_atom": 8.2, "centre_eV": -3.26, "lower_mark_eV": -5.6, "upper_mark_eV": -1.4}, "Am 6d": {"electrons_per_atom": 1.3, "centre_eV": -3.82, "lower_mark_eV": -6.4, "upper_mark_eV": -1.6}, "Am 5f": {"electrons_per_atom": 5.8, "centre_eV": -1.6, "lower_mark_eV": -3.3, "upper_mark_eV": -0.6}, "At 6p": {"electrons_per_atom": 1.9, "centre_eV": -6.18, "lower_mark_eV": -6.7, "upper_mark_eV": -3.8}, "O 2p": {"electrons_per_atom": 4.8, "centre_eV": -3.06, "lower_mark_eV": -5.8, "upper_mark_eV": -1.1}}, "states_at_the_fermi_level_per_eV_per_atom": 0.031, "mean_states_per_eV_per_atom_in_ranges_from_the_fermi_level": {"−1.5 to 0 eV": 0.65, "−0.3 to 0 eV": 0.1, "0 to 0.3 eV": 0.063, "0 to 1.5 eV": 0.22}, "shares_at_the_fermi_level_percent": {"O 2p": 46, "Am 5f": 42, "At 6p": 2, "Ni 3d": 1, "Am 6d": 1, "the rest": 9}, "states_at_the_fermi_level_per_eV_per_atom_of_its_element": {"Ni 3d": 0.004, "Am 6d": 0.003, "Am 5f": 0.12, "At 6p": 0.005, "O 2p": 0.021}}, "ground_state": {"method": "r²SCAN+U", "program": "our DFT code", "energy_above_hull_meV_per_atom": 99, "magnetic_order": "ferromagnetic"}, "notes_on_the_results": {"notes": ["Within 1.5 eV of the Fermi level the density of states, per eV and atom and averaged over about 0.1 eV, is highest (1.22) at the lower end of that range. Within 1.5 eV of the Fermi level it is lowest (0.000) at the upper end of that range.", "The remaining notes are on the crystal's structure and ground state.", "The electrons with a U may settle in several states, and this is the lowest that a search found in this cell.", "The crystal comes out as a metal with its U, which suits insulators: a U favours moments, and an order of charges or orbitals that would open a gap can be missed."]}, "run_times": {"this_property": ["Our DFT code, r²SCAN+U single point with density of states (9 atoms, 8×8×8 k-mesh, 14×14×14 k-mesh for the density of states, spin-polarised): 1.8 min on 16 vCPUs (Intel Xeon)."]}}